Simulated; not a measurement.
{"formula": "TlCoCl3", "space_group": "Pbca", "property": "magnetic ground state among collinear orders", "method": {"name": "r²SCAN+U (U = 2.3 eV on Co)", "program": "dft", "known_error": "On oxides and halides with a U in our tests, it told rightly whether a magnet has a net moment or is an antiferromagnet in 158 of 184, missed measured ordered moments by 0.3 μB on average, and gave an order to 10 of 11 that really have none. Its competing phases and elements may have used any of our builds. Put on one zero, their energies agreed within 0.13 meV per atom in nine of ten, but about one magnetic run in fifty ended in another state."}, "notes": ["The moments are spins alone, and a site's is that within a sphere whose radius is about 0.4 of its atom's shortest bond.", "The values with spin–orbit coupling rest on a further run, with no atom moved and the spins started along c. All the others leave it out.", "In our tests on five chlorides and bromides, the gap in r²SCAN with a U was up to 1.5 eV too narrow."], "caution": "Some of these results are doubtful; see the notes after them.", "values": {"magnetic_order": "antiferromagnetic", "kind_of_order_is_decided_in_this_method": true, "net_moment_μB_per_formula_unit": 0.0, "site_moments_μB": {"Co": [2.66, -2.66]}, "with_spin_orbit": {"sizes_of_spin_moments_μB": {"Co": 2.66}}, "without_it_on_the_same_k_points": {"sizes_of_spin_moments_μB": {"Co": 2.66}}, "list_of_orders": [{"order": "the ground state's order (spins opposed in all of the Co–Co pairs at 3.03 Å, half at 6.93 Å and all at 6.95 Å)", "energy_meV_per_magnetic_atom": -7.5}, {"order": "spins opposed in all of the Co–Co pairs at 3.03 Å, half at 6.93 Å and half at 6.95 Å", "energy_meV_per_magnetic_atom": -7.4}, {"order": "spins opposed in all of the Co–Co pairs at 3.03 Å, none at 6.93 Å and none at 6.95 Å", "energy_meV_per_magnetic_atom": -7.3}, {"order": "spins opposed in all of the Co–Co pairs at 3.03 Å, all at 6.93 Å and none at 6.95 Å", "energy_meV_per_magnetic_atom": -7.1}, {"order": "parallel spins", "energy_meV_per_magnetic_atom": 0}]}, "structure": {"cell": {"a": 6.058, "b": 13.745, "c": 11.994}, "sites": [["Tl", "8c", 0.2437, 0.1272, 0.0823], ["Co", "8c", 0.0647, 0.6227, 0.7497], ["Cl", "8c", 0.1828, 0.0009, 0.8285], ["Cl", "8c", 0.1832, 0.1223, 0.5888], ["Cl", "8c", 0.1835, 0.2452, 0.8279]], "relaxed_in": "r²SCAN+U (U = 2.3 eV on Co)", "starting_structure": "a calculated one from the Materials Project"}, "measured": ["The measured magnetic order is antiferromagnetic, in an up-up-down-down pattern, by neutron diffraction, at low temperature (quoted by Oosawa et al., arXiv:cond-mat/0511179, 2005).", "A real order can be non-collinear, or repeat over a longer distance than any of the few arrangements that are calculated."], "ground_state": {"method": "r²SCAN+U", "program": "dft", "energy_above_hull_meV_per_atom": 0}, "notes_on_the_results": {"notes": ["By their coarse meshes of k-points, the list's energies can be several meV off.", "Spins are opposed in all of the Co–Co pairs at 3.03 Å.", "This is the lowest state found from 34 collinear starts. The list's distances and energies, per Co, are from rougher runs with fewer k-points, on the structure relaxed from parallel spins. With the two compared states relaxed and with the full k-points, this state lies 7.7 meV per Co below parallel spins. The list leaves out further states, from −5.8 up.", "The electrons with a U may settle in several states, and this is the lowest that a search found in this cell."]}}